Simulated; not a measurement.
{"property": "capture of carriers at a defect's level", "host": "wurtzite GaN", "formula": "GaN", "space_group": "P6_3mc", "defect": "B on a site of Ga next to a vacancy of Ga", "symbol": "B_Ga–v_Ga", "level": "(0/-1)", "series": ["Capture at the levels of B_Ga–v_Ga in wurtzite GaN", "Capture at the (0/-1) level of B_Ga in wurtzite GaN, alone and with a neighbouring defect", "Capture at the (0/-1) level of v_Ga in wurtzite GaN, alone and with a neighbouring defect"], "method": "Every value is calculated by DFT, and not measured, in our plane-wave PAW DFT code. Each is under its method's name: the screened hybrid HSE06; DD-r²SCAN, which is r²SCAN with a share of 1/ε∞ = 0.184 of unscreened exact exchange; the middle-range hybrid HISS; or plain r²SCAN, whose gap is too narrow. The cell has 156 sites, on r²SCAN's lattice, with one mean-value k-point and smooth cutoffs centred on 480 eV (HSE06 and HISS) and 510 eV (DD-r²SCAN and r²SCAN). Each charge's start came from a search of many sites, shapes and spins in r²SCAN and HSE06, on an earlier build. HSE06 relaxed those starts. To find two states that a downhill path joins, one charge's structure is then given the other charge and relaxed. Each method relaxed both states at those spins, and followed each along the line through the minima, with closed shells kept unpolarised. Lower electronic states were searched for at both minima's structures, and not at the other points. The points take a looser SCF tolerance than the default, which moved a test's energy by under 0.2 meV. Where the carrier leaves its orbital on the defect, the difference of the two curves is extended as a straight line. Levels have Kumagai and Oba's correction (Phys. Rev. B 89, 195205), and count from that method's own band edges. The ions beyond the cell are added, as a second vibration that a point charge displaces, to the relaxation energies, Huang–Rhys factors, light, barriers and cross-sections. Cross-sections follow Alkauskas, Yan and Van de Walle (Phys. Rev. B 90, 075202), on each method's anharmonic curves. All take HSE06's electron–phonon coupling with the bands within 26 meV of the edge, uncorrected for the cell's charge, and a point charge's Sommerfeld factor at HSE06's harmonic mean mass. That analysis is by our own code. There is no spin–orbit coupling, dispersion term, vibrational entropy or narrowing of the gap by vibrations.", "lab_check": {"result": "This kind missed most of the marks that were set before it was compared with measurements. Only its levels passed. The figures are HSE06's, mostly for Si, Ge and GaN, and no gate oxide or silicon nitride was checked.", "levels": "Passed in HSE06 and DD-r²SCAN, and missed in the other two. 55 of 57 were found, and missed by 0.13 eV on average (10% of the gap), and by up to 0.67. DD-r²SCAN's missed by 0.13, HISS's by 0.18 and r²SCAN's by 0.28. Differences within a host missed by 0.14 eV, which is 90% of their mean size, though those over 0.2 eV had the right sign in 93% of pairs. The only three in oxides (Ga₂O₃ and ZnO) were all about 0.4 eV too shallow (34 to 71% of their depth). HSE06's gaps of GaN and AlN are 8% too narrow, and the other hybrids' 5 to 16% too wide. Oxides' gaps may be further off.", "relaxation_energies": "Missed. 20 were too large by 0.17 eV on average (53% of the measured mean), as an offset and not a factor, and the other hybrids' were larger still. In GaN about 0.07 eV of that comes from how the measured ones are defined. Changes within a host were good to 28%, and those over 0.1 eV had the right sign in 96% of pairs. Ten phonon energies were 37% too low, largely as they leave out the ions beyond the cell.", "light": "Missed. All 16 energies were too low, by 0.45 eV on average (17%; DD-r²SCAN's missed by 12% and HISS's by 11%) and by up to 1.3 in ZnO, though changes over 0.2 eV within a host all had the right sign. Ten widths in GaN were within 11% on average, but their order was unreliable.", "cross_sections": "Missed badly. 30 of 44 got a value. The 16 that release under three times their relaxation energy were off by a median factor of 10, and by up to 10⁵. The other 14 were off by a median factor of about 6,000, and by up to 10¹⁰ or more, nearly all too low, as were all 7 at attractive centres.", "barriers": "Missed. The cross-sections' own had a value for only 11, which missed by 0.02 eV on average, or as much as their size. Of the 16 classical barriers on the curves, 8 were under 0.1 eV, and the rest were 0.12 to 2.3 eV. So a high barrier or a small cross-section here doesn't show that the real capture is slow."}, "known_error": "A random sample, of 69 levels of 25 defects, was repeated in HSE06 in a cell about twice as large, at one k-point. In gaps over 2 eV the levels moved by 0.3% of the gap on average, the relaxation energies by 1.5% of their mean and the barriers by 5% of theirs. In narrower gaps those were 1.3%, 7% and 27%, the last mostly in a few cases. Cross-sections typically moved under twofold, but at worst by over 10⁵ (in Ge). By the later, fuller set of those repeats, about one in nine distances between the minima, and one in seven Huang–Rhys factors, moved by 10% or more. Searching 26 crossings in all coordinates changed their barriers by about 20% of their mean, and lowered 5 by over 0.1 eV. In a small cell, VASP's HSE06 repeated 172 sums of the two relaxation energies to 0.3% of their mean in the wider gaps, and to 0.5% in the narrower. In one more it ended in another electronic state, and was 55% higher. A barrier that rests on an extended curve is rough. Searching 61 defects again, with three times the random moves, found a lower state at 7 of their 183 stable charges (4%).", "definitions": "Q is the mass-weighted distance along the straight line from the higher charge's minimum (x = 0) to the lower's (x = 1). A charge's relaxation energy is its energy at the other's structure above its own minimum. Its phonon energy is from the cell's curvature along Q about that minimum, and its Huang–Rhys factor counts the phonons in its relaxation. A barrier on the curves is the least classical energy at which the two states meet, with the carrier at its band's edge. Tunnelling or a crossing off the line can make a real activation energy far lower, and a repulsive centre's field adds to it. Marcus's is (released − λ)²/4λ, for the mean relaxation energy λ, where the two are within twofold. A capture is inverted if it releases more than the final charge's relaxation energy. Light's energies are vertical ones, between the level and that band's edge. They're given where they lie in the gap and both charges keep the carrier on the defect, and don't show that it glows. A width is at half height, for a Gaussian. It takes one vibration along the line for all those in the cell, and so is narrower than they would give wherever soft and stiff ones both take part. A cross-section is for direct capture by many phonons alone, into one final structure, and is the coefficient over √(3kT/m), with the density-of-states mass. It leaves out capture through excited or hydrogen-like states, other vibrations, Auger capture and light, so a real one can be far larger. The carrier is taken to be in its band, though many oxides trap holes by themselves. A host's atom between the sites, with an empty site beside it, has sometimes just swung aside by about 1 Å, with its bonds whole. A small v is a vacancy.", "notes_with_values_in_HSE06_unless_they_name_another_method": ["Some of these results are doubtful; see the notes after them."], "band_gap_eV": {"HSE06": 3.21, "DD-r²SCAN": 3.69, "HISS": 4.06, "r²SCAN": 2.36}, "level_above_valence_band_eV": {"HSE06": 1.45, "DD-r²SCAN": 1.74, "HISS": 1.88, "r²SCAN": 1.0}, "distance_between_the_minima_u½Å": {"HSE06": 1.65, "DD-r²SCAN": 1.72, "HISS": 1.81, "r²SCAN": 1.37}, "longest_move_of_an_atom_Å": {"HSE06": 0.12, "DD-r²SCAN": 0.12, "HISS": 0.12, "r²SCAN": 0.07}, "part_of_each_relaxation_energy_from_ions_beyond_the_cell_eV": 0.14, "states": [{"charge": 0, "net_spin_μB": 3, "structure_in_HSE06": "One B lies on a 4-fold site of Ga, with 4 N at 1.60 to 1.66 Å. A 4-fold site of Ga is empty, 3.27 Å from the B.", "relaxation_energy_eV": {"HSE06": 0.48, "DD-r²SCAN": 0.54, "HISS": 0.69, "r²SCAN": 0.37}, "phonon_energy_meV": {"HSE06": 34, "DD-r²SCAN": 35, "HISS": 37, "r²SCAN": 30}, "Huang_Rhys_factor": {"HSE06": 11.0, "DD-r²SCAN": 13.0, "HISS": 16.0, "r²SCAN": 9.2}}, {"charge": -1, "net_spin_μB": 2, "structure_in_HSE06": "One B lies on a 4-fold site of Ga, with 4 N at 1.60 to 1.66 Å. A 4-fold site of Ga is empty, 3.27 Å from the B.", "relaxation_energy_eV": {"HSE06": 0.49, "DD-r²SCAN": 0.57, "HISS": 0.72, "r²SCAN": 0.34}, "phonon_energy_meV": {"HSE06": 37, "DD-r²SCAN": 38, "HISS": 40, "r²SCAN": 35}, "Huang_Rhys_factor": {"HSE06": 11.0, "DD-r²SCAN": 13.0, "HISS": 16.0, "r²SCAN": 7.2}}], "electron_capture": {"reaction": "B_Ga–v_Ga(0) + e⁻ → B_Ga–v_Ga(-1)", "centre": "neutral", "energy_released_eV": {"HSE06": 1.76, "DD-r²SCAN": 1.95, "HISS": 2.18, "r²SCAN": 1.36}, "barrier_rests_on_an_extended_curve_in": "DD-r²SCAN, HISS and r²SCAN", "barrier_on_the_curves_eV": {"HSE06": "not found, as the level stops moving"}, "Marcus's_barrier_eV": {"HSE06": 0.84, "DD-r²SCAN": 0.87, "HISS": 0.77, "r²SCAN": 0.7}, "emitted_light_eV": {"HSE06": 1.27, "DD-r²SCAN": 1.38, "HISS": 1.46, "r²SCAN": 1.02}, "its_width_at_0_K_eV": {"HSE06": 0.3, "HISS": 0.44, "r²SCAN": 0.3}, "absorbed_light_that_frees_the_carrier_eV": {"HSE06": 2.24, "DD-r²SCAN": 2.5, "HISS": 2.87, "r²SCAN": 1.73}, "direct_multiphonon_cross_section_at_300_K_cm²": {"DD-r²SCAN": "under 1e-24", "HISS": "under 1e-24", "r²SCAN": 2.9e-24}, "in_HSE06": {"coupling_eV_per_u½Å": 0.0007, "coupling_taken_at": "B_Ga–v_Ga(-1)", "Sommerfeld_factor_at_300_K": 1.0}}, "hole_capture": {"reaction": "B_Ga–v_Ga(-1) + h⁺ → B_Ga–v_Ga(0)", "centre": "attractive", "energy_released_eV": {"HSE06": 1.45, "DD-r²SCAN": 1.74, "HISS": 1.88, "r²SCAN": 1.0}, "barrier_rests_on_an_extended_curve_in": "HSE06, DD-r²SCAN and HISS", "barrier_on_the_curves_eV": {"DD-r²SCAN": "1.0 to 1.8, by where the extension begins"}, "Marcus's_barrier_eV": {"HSE06": 0.48, "DD-r²SCAN": 0.62, "HISS": 0.48, "r²SCAN": 0.29}, "emitted_light_eV": {"HSE06": 0.97, "DD-r²SCAN": 1.2, "HISS": 1.19, "r²SCAN": 0.63}, "its_width_at_0_K_eV": {"HSE06": 0.34, "DD-r²SCAN": 0.34, "HISS": 0.41, "r²SCAN": 0.34}, "absorbed_light_that_frees_the_carrier_eV": {"HSE06": 1.94, "DD-r²SCAN": 2.31, "HISS": 2.6, "r²SCAN": 1.35}, "doubts_on_the_cross_section": "In HSE06 the capture releases over three times its relaxation energy, where one vibration gives far too little, and other routes usually take over. An attractive centre often captures much faster through its hydrogen-like states.", "direct_multiphonon_cross_section_at_300_K_cm²": {"HSE06": 4.7e-19, "HISS": 5.9e-19, "r²SCAN": 2.3e-16}, "its_range_among_the_hybrids_in_decades": 0.1, "in_HSE06": {"coupling_eV_per_u½Å": 0.021, "coupling_taken_at": "B_Ga–v_Ga(0)", "Sommerfeld_factor_at_300_K": 12.0, "coefficient_at_300_K_cm³_per_s": 4.7e-12, "cross_section_cm²": {"150 K": 4.5e-19, "450 K": 8.4e-19}, "its_activation_energy_near_300_K_eV": 0.02}}, "agreement_between_methods": {"the_level_lies": {"in the gap's lower half": "HSE06, DD-r²SCAN, HISS and r²SCAN"}, "the_lower_barrier_on_the_curves_is": {"the hole's": "HISS and r²SCAN"}, "the_electron's_capture_is": {"inverted": "HSE06, DD-r²SCAN, HISS and r²SCAN"}, "the_hole's_capture_is": {"inverted": "HSE06, DD-r²SCAN, HISS and r²SCAN"}, "range_of_λ_among_the_hybrids_as_percent_of_its_mean": 38}, "atoms_in_HSE06": {"orbital_that_takes_the_carrier": "By Löwdin's projections at x = 0.5 and one k-point, which can make like atoms differ, it has 52% on N6 (mostly p) and 21% on N5 (mostly p), and 4% on the half of the atoms that is furthest from the defect.", "bonds_and_near_distances_that_change_most_Å_from_0_to_-1": ["N6–N7 3.564 → 3.477", "N1–N6 3.611 → 3.528", "Ga2–N6 1.932 → 1.854", "N6–Ga3 1.925 → 1.860", "N5–N7 3.420 → 3.482", "Ga1–N6 1.919 → 1.857", "Ga1–N3 1.985 → 2.026", "Ga1–N9 1.991 → 2.030", "Ga2–N8 1.932 → 1.971"], "shortest_distances_between_a_vacancy's_neighbours_Å": ["N–N 3.38 → 3.37 (3.18 in the perfect crystal)", "N–N 3.42 → 3.48 (3.18 in the perfect crystal)", "N–N 3.48 → 3.53 (3.18 in the perfect crystal)", "N–N 3.56 → 3.48 (3.18 in the perfect crystal)", "N–N 3.61 → 3.53 (3.18 in the perfect crystal)", "N–N 3.92 → 3.94 (3.18 in the perfect crystal)"], "columns": "atom | place at x = 0, in Å from the defect's middle | move to x = 1, in Å | moments at x = 0 and 1, in μB | Bader charges likewise", "nearest_atoms": ["B1 | -0.81 -1.42 0.01 | 0.01 0.00 -0.01 | 0.02 0.02 | 2.19 2.19", "N1 | -1.01 0.04 -0.62 | -0.01 0.00 -0.01 | 0.73 0.74 | -1.36 -1.35", "N2 | -2.17 -2.17 -0.56 | 0.00 0.00 0.00 | 0.06 0.06 | -1.76 -1.76", "N3 | 0.56 -2.14 -0.56 | 0.00 0.00 0.00 | 0.00 0.00 | -1.78 -1.79", "N4 | -0.79 -1.36 1.66 | 0.00 0.00 0.00 | 0.00 0.00 | -1.78 -1.78", "N5 | 0.83 1.43 1.99 | -0.02 0.01 0.06 | 0.21 0.04 | -1.57 -1.65", "N6 | 2.58 0.40 -0.71 | -0.10 0.07 0.02 | 0.72 0.05 | -1.24 -1.64", "N7 | 0.82 3.50 -0.72 | 0.00 0.02 -0.01 | 0.72 0.74 | -1.25 -1.22", "Ga1 | 2.28 -1.34 0.03 | 0.01 0.10 -0.03 | 0.02 0.00 | 1.69 1.68", "N8 | 0.79 1.40 -3.20 | 0.01 0.00 -0.01 | 0.02 0.01 | -1.67 -1.67", "Ga2 | 2.40 0.50 -2.63 | 0.02 -0.01 0.08 | 0.03 0.00 | 1.69 1.68", "Ga3 | 4.02 1.45 0.02 | -0.07 -0.05 -0.04 | 0.02 0.00 | 1.70 1.69", "N9 | 3.92 -2.25 -0.64 | 0.01 -0.02 0.01 | 0.03 0.00 | -1.67 -1.69"]}, "curves_in_HSE06": {"columns": "x | Q in u½Å | the cell's energy in eV above its own minimum, of B_Ga–v_Ga(0) | of B_Ga–v_Ga(-1). Brackets mark a point that the curve leaves out, as one charge's electrons are changing their state there or before it, and a dash one that wasn't obtained.", "points": ["-2.60 | -4.29 | 2.587 | –", "-1.90 | -3.13 | 1.393 | (1.936)", "-1.24 | -2.04 | 0.599 | (1.096)", "-0.62 | -1.01 | 0.147 | 0.595", "0.00 | 0.00 | 0.000 | 0.347", "0.25 | 0.41 | 0.024 | 0.224", "0.50 | 0.82 | 0.092 | 0.105", "0.75 | 1.24 | 0.199 | 0.027", "1.00 | 1.65 | 0.337 | 0.000", "1.57 | 2.59 | 0.753 | 0.149", "2.14 | 3.53 | (1.372) | 0.607", "2.73 | 4.50 | (2.289) | 1.403", "3.34 | 5.51 | – | 2.600"]}, "host_crystal": {"primitive_cell_Å": ["3.1839 0.0000 0.0000", "-1.5920 2.7574 0.0000", "0.0000 0.0000 5.1846"], "supercell_matrix": [[3, -1, 1], [-2, -3, 2], [1, -2, -2]], "nearest_image_Å": 12.6, "means_over_directions_in_r²SCAN": {"optical_permittivity": 5.43, "static_permittivity": 9.95, "mean_longitudinal_optical_phonon_meV": 91}, "masses_of_one_band_and_valley_in_HSE06": {"electron": {"density_of_states": 0.2, "harmonic_mean": 0.2}, "hole": {"density_of_states": 1.4, "harmonic_mean": 0.51}}}, "notes_on_the_results": {"notes_with_values_in_HSE06_unless_they_name_another_method": ["In the search for starts B_Ga–v_Ga(0) had another spin within 0.1 eV, so its spin is undecided.", "This B_Ga–v_Ga(-1) lies 0.06 eV above the lowest that was found at that charge. The level between the two charges' lowest states is at 1.39 eV from the valence band's edge.", "In HSE06 the level stops moving along the line before it reaches the conduction band. An excited state, which an extended curve may follow, or other motions could still take it there, so this doesn't show that electrons are captured slowly.", "In HSE06 the carrier moves to other atoms on the way to the conduction band, and the curves follow it. Its first orbital might still reach the band.", "In DD-r²SCAN the carrier moves to other atoms on the way to the valence band, and the curves follow it. Its first orbital might give a lower barrier.", "In DD-r²SCAN the carrier changes its orbital on the defect between the minima. The curves keep to one orbital, so barriers beyond that change are less sure."]}, "run_times": ["HSE06 relaxation and search for lower electronic states in our DFT code, 3 runs (155 atoms): 23 to 32 s each on one H100.", "HSE06 in our DFT code: both charges' relaxations, the points of both curves, and the searches for lower electronic states (155 atoms): 212 s on one H100.", "HSE06 relaxation of the perfect supercell, and band edges in the primitive cell, in our DFT code (156 atoms): 19 s on one H200.", "HSE06 electron–phonon couplings with the band edges in our DFT code (155 atoms): 170 s on one H100.", "DD-r²SCAN in our DFT code: both charges' relaxations, the points of both curves, and the searches for lower electronic states (155 atoms): 305 s on one H100.", "DD-r²SCAN relaxation of the perfect supercell, and band edges in the primitive cell, in our DFT code (156 atoms): 17 s on one H200.", "HISS in our DFT code: both charges' relaxations, the points of both curves, and the searches for lower electronic states (155 atoms): 250 s on one H100.", "HISS relaxation of the perfect supercell, and band edges in the primitive cell, in our DFT code (156 atoms): 28 s on one H200.", "r²SCAN in our DFT code: both charges' relaxations, the points of both curves, and the searches for lower electronic states (155 atoms): 1,183 s on 32 vCPUs (AMD EPYC 9755).", "r²SCAN relaxation of the perfect supercell, and band edges in the primitive cell, in our DFT code (156 atoms): 12 s on one H200."]}